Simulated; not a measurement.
{"formula": "Ba2ZnZrTe5", "space_group": "Cmc2_1", "property": "electric field gradients and quadrupole couplings", "method": {"name": "r²SCAN+rVV10", "program": "dft", "known_error": "In our tests on 74 crystals, 83 quadrupole couplings of various elements lay typically 10% from the measured ones, and within 25% four times in five, though small ones can be far off."}, "notes": ["The gradients are for atoms at rest. Vzz is the tensor's principal value of largest size. A coupling is the size of eQVzz/h, for the isotope's tabulated quadrupole moment Q (Stone, IAEA, INDC(NDS)-0833, 2021). A site's number counts its element's sites in the structure's order.", "Spin–orbit coupling is left out, which can move the gradients at and beside Te. In our tests it moved some heavy elements' by next to nothing, and Bi's in Bi₂Se₃ by over half.", "The remaining notes are on the crystal's structure and ground state.", "The ground state's two gaps alone don't show whether spin–orbit coupling has inverted the bands.", "With spin–orbit coupling a gap in r²SCAN+rVV10 is usually too narrow, unless the bands are inverted, so it needn't be nearer the real one than the gap without."], "caution": "Some of these results are doubtful; see the notes after them.", "structure": {"cell": {"a": 4.41, "b": 19.943, "c": 13.859}, "sites": [["Ba", "4a", 0, 0.1146, 0], ["Ba", "4a", 0, 0.1263, 0.3764], ["Zn", "4a", 0, 0.4386, 0.248], ["Zr", "4a", 0, 0.2053, 0.6737], ["Te", "4a", 0, 0.058, 0.6412], ["Te", "4a", 0, 0.2888, 0.0339], ["Te", "4a", 0, 0.3043, 0.3193], ["Te", "4a", 0, 0.3487, 0.6852], ["Te", "4a", 0, 0.4997, 0.4114]], "relaxed_in": "r²SCAN+rVV10", "starting_structure": "a calculated one from the Alexandria database"}, "values": {"sites": {"Ba1": {"Vzz_1e21_V_per_m2": 6.84, "asymmetry": 0.85, "isotope": "137Ba", "quadrupole_coupling_size_MHz": 39.0, "highest_NQR_line_MHz": 21.8}, "Ba2": {"Vzz_1e21_V_per_m2": 3.58, "asymmetry": 0.41, "isotope": "137Ba", "quadrupole_coupling_size_MHz": 20.4, "highest_NQR_line_MHz": 10.5}, "Zn": {"Vzz_1e21_V_per_m2": 5.68, "asymmetry": 0.43, "Vzz_axis": "towards a neighbouring Te", "isotope": "67Zn", "quadrupole_coupling_size_MHz": 16.7, "highest_NQR_line_MHz": 4.86}, "Zr": {"Vzz_1e21_V_per_m2": -5.23, "asymmetry": 0.05, "isotope": "91Zr", "quadrupole_coupling_size_MHz": 22.2, "highest_NQR_line_MHz": 6.67}, "Te1": {"Vzz_1e21_V_per_m2": 15.7, "asymmetry": 0.42}, "Te2": {"Vzz_1e21_V_per_m2": -15.4, "asymmetry": 0.45}, "Te3": {"Vzz_1e21_V_per_m2": -7.71, "asymmetry": 0.51}, "Te4": {"Vzz_1e21_V_per_m2": -4.72, "asymmetry": 0.52}, "Te5": {"Vzz_1e21_V_per_m2": 27.1, "asymmetry": 0.28}}}, "ground_state": {"method": "r²SCAN+rVV10", "program": "dft", "energy_above_hull_meV_per_atom": 25, "magnetic_order": "none"}, "notes_on_the_results": {"notes": ["Where the asymmetry is near 1, Vzz's sign and axis say little.", "The remaining notes are on the crystal's structure and ground state.", "In r²SCAN+rVV10, a gap as narrow as this crystal's is often half the real one, or less."]}, "run_times": {"this_property": ["r²SCAN+rVV10 single point with electric field gradients (18 atoms, 80 k-points): 28 s on 16 vCPUs (AMD EPYC)."]}}